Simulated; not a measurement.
{"formula": "HfCr3Pt12", "space_group": "P4/mmm", "property": "magnetocrystalline anisotropy and orbital moments", "method": {"name": "r²SCAN with spin–orbit coupling, in the projected form, by second variation, summed by tetrahedra", "program": "dft", "known_error": "On 20 ferromagnetic metals in our tests, given their measured structures and orders, it had the measured easy direction for 16 and the anisotropy constant within a factor of two for 10, but another order can reverse its sign. r²SCAN has no unique form for spins that can tilt. On 60 random magnets with small cells, in the DFT code but with smearing, older PAW data and coarser k-meshes, the spin–orbit part in its multicollinear form, which we trust less, differed from the projected form's by a median of 21%, and had the other sign for 6. In the projected form, second variation came within 10% of self-consistent runs for 56 of the 58 of those that had both."}, "notes": ["These values belong to the calculated collinear order, which may well not be the real one, and another order would have others.", "The anisotropy field is 2K/M, the magnetic hardness is √(K/μ₀M²), and the bound on the energy product is for a coercivity as large as that field.", "With so heavy an element, second variation can be a third off a self-consistent result.", "The anisotropy is for 0 K, and includes the dipolar energy. We haven't tested the orbital moments against measurements.", "An element's sites are numbered as they come in the structure.", "The remaining notes are on the crystal's structure and ground state.", "r²SCAN puts the magnetic metals Cr, Fe and Co too low in energy beside many of their compounds, so one that has been made can seem unstable, most of all where that element is among its competing phases.", "r²SCAN can give a metal moments that are too large, or that the real one lacks, and can choose the wrong order."], "caution": "The crystal's structure or ground state is in some doubt; see the notes after the results.", "structure": {"cell": {"a": 3.929, "c": 15.703}, "sites": [["Hf", "1a", 0, 0, 0], ["Cr", "1b", 0, 0, 0.5], ["Cr", "2g", 0, 0, 0.2565], ["Pt", "1c", 0.5, 0.5, 0], ["Pt", "1d", 0.5, 0.5, 0.5], ["Pt", "2h", 0.5, 0.5, 0.253], ["Pt", "4i", 0, 0.5, 0.1286], ["Pt", "4i", 0, 0.5, 0.3775]], "relaxed_in": "r²SCAN", "starting_structure": "a guess, made by putting other elements into another crystal's structure, and relaxing or resizing it with learned potentials"}, "values": {"anisotropy_constant_MJ_per_m3": 1.54, "anisotropy_energy_meV_per_magnetic_atom": 0.78, "easy_axis": "c", "direction_is_clear_of_the_k_point_error": true, "anisotropy_field_T": 8.7, "magnetic_hardness_parameter": 3.12, "bound_on_the_energy_product_kJ_per_m3": 40, "spin_magnetisation_T": 0.45, "orbital_moments_μB": {"spins along c": {"Cr1": 0.159, "Cr2": 0.126, "Pt1": 0.001, "Pt2": 0.088, "Pt3": 0.08, "Pt4": 0.023, "Pt5": 0.068}, "spins along a": {"Cr1": 0.156, "Cr2": 0.128, "Pt1": 0.005, "Pt2": 0.058, "Pt3": 0.062, "Pt4": 0.023, "Pt5": 0.08}}}, "ground_state": {"method": "r²SCAN", "program": "dft", "energy_above_hull_meV_per_atom": 4, "magnetic_order": "ferromagnetic", "kind_of_order_is_decided_in_this_method": false}, "notes_on_the_results": {"notes": ["Spin–orbit coupling is added to the collinear state by second variation. In r²SCAN the spin moments within atomic spheres are Cr1 3.07, Cr2 3.21, Pt1 −0.03, Pt2 −0.04, Pt3 −0.08, Pt5 −0.05 μB.", "The easy axis is c. Spins at right angles to it, along a, cost 0.78 meV per magnetic atom more, so K = 1.54 MJ/m³, to within about 0.11 from the k-points and how they are summed.", "In meV per magnetic atom, the energy along a less that along c is made of +0.73 from spin–orbit coupling in second variation with smearing, +0.06 from removing the smearing and −0.01 from the dipolar fields between the atoms (without a sample's shape). Half the change in each element's spin–orbit energy is Hf +0.10, Cr −0.02, Pt +0.82. That splits what two elements cause together equally between them, and would add up to the first part if second order were exact.", "Orbital moments are means over a site's atoms, projected on orthogonalised (Löwdin) atomic orbitals, in second variation, and positive where parallel to the atom's spin.", "The dipolar part is summed over the spin density of the run without spin–orbit coupling. It leaves out each atom's field on itself, taking an atom to be all the points that lie nearest to it.", "In its projected form, r²SCAN sees the spin density only along the direction that is being tested, so a tilt of the spins away from that direction has no exchange field.", "The finest k-mesh has 5,400 points. The directions' energies are summed on it by tetrahedra, which have no smearing but converge more slowly with the k-mesh. The density, the spin and orbital moments and the elements' shares have a Gaussian smearing of 0.1 eV. The PAW data and the cutoff, of 627 eV, are the defaults of the DFT code.", "The remaining notes are on the crystal's structure and ground state.", "The magnetic order is undecided, since the lowest states are too close to rank with confidence."]}, "run_times": {"this_property": ["r²SCAN single point (16 atoms, 200 k-points, spin-polarised): 93 s on 8 vCPUs (Intel Xeon).", "NumPy and SciPy, dipolar sum over the spin density: 12 s on 8 vCPUs (Intel Xeon).", "r²SCAN single point with force-theorem magnetic anisotropy, continued from the converged state, 2 runs (16 atoms, 200 k-points, spin-polarised): 12 min (1,600-point k-mesh for the non-self-consistent bands) and 26 min (5,400-point k-mesh for the non-self-consistent bands) on 8 vCPUs (Intel Xeon).", "Together these used 5.3 vCPU-hours."]}}